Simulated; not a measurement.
{"formula": "Sc7Mg5", "space_group": "Cm", "property": "altermagnetism and spin splitting", "method": {"name": "r²SCAN", "program": "dft", "known_error": "Its classing of a given order agreed with a second analysis for all 137 antiferromagnets in our tests, so it is as sure as the calculated order and structure."}, "notes": ["These values belong to the calculated collinear order, which may well not be the real one, and another order would have others.", "The remaining notes are on the crystal's structure and ground state.", "r²SCAN can give a metal moments that are too large, or that the real one lacks, and can choose the wrong order."], "values": {"is_altermagnet": false, "largest_spin_moment_within_a_sphere_μB": 0.5}, "structure": {"cell": {"a": 16.689, "b": 3.295, "c": 11.95, "beta": 118.47}, "sites": [["Sc", "2a", 0, 0, 0], ["Sc", "2a", 0.0317, 0, 0.7518], ["Sc", "2a", 0.1627, 0, 0.5019], ["Sc", "2a", 0.1981, 0, 0.2548], ["Sc", "2a", 0.3649, 0, 0.7508], ["Sc", "2a", 0.4977, 0, 0.5036], ["Sc", "2a", 0.833, 0, 0.5048], ["Mg", "2a", 0.3299, 0, 0.9979], ["Mg", "2a", 0.5277, 0, 0.2498], ["Mg", "2a", 0.6671, 0, 0.0039], ["Mg", "2a", 0.6963, 0, 0.7514], ["Mg", "2a", 0.8632, 0, 0.2496]], "relaxed_in": "r²SCAN", "starting_structure": "a calculated one from the Alexandria database"}, "ground_state": {"method": "r²SCAN", "program": "dft", "energy_above_hull_meV_per_atom": 37, "magnetic_order": "antiferromagnetic"}, "notes_on_the_results": {"notes": ["In the calculated order, spins are parallel out to 3.22 Å, and opposed in all of the Sc1–Sc2 pairs at 3.25 Å and in none of the Sc1–Sc4 pairs at 3.26 Å. That leaves out the Sc atoms with smaller moments. An element's sites are numbered as they come in the structure. The real crystal's pattern can be another.", "It isn't an altermagnet, since a translation takes one spin's atoms to the other's, which makes the two spins' bands the same at every k-point. None of the orders that were searched is one."]}}